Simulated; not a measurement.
{"formula": "Zr3NiIr2Ga2Al", "space_group": "Amm2", "property": "Bader charges", "method": {"name": "r²SCAN, with Bader's analysis of the density", "program": "our DFT code", "known_error": "In our tests on over 100 crystals, our DFT code's and VASP's mean charges of an element differed by 0.01 e in the median, and by about 0.3 e at most, in perchlorates, where our DFT code's match a calculation with all the electrons."}, "notes": ["A Bader charge is not an oxidation state: in a salt it's usually smaller, and in an alloy it also counts how the atoms share the space.", "Our own script averages the atoms' charges, and gives any maximum of the density on a bond between two like atoms of a non-metal or metalloid to those atoms.", "Electrons between the atoms, as in an electride, count as an atom's unless the density has a maximum there.", "The values leave out spin–orbit coupling."], "values": {"mean_charges_e": {"Zr": 1.68, "Ni": -1.59, "Ir": -2.31, "Ga": -0.14, "Al": 1.45}, "mean_basin_volumes_Å3": {"Zr": 13.3, "Ni": 18.5, "Ir": 25.5, "Ga": 16.0, "Al": 8.9}}, "structure": {"cell": {"a": 3.428, "b": 12.371, "c": 7.088}, "sites": [["Zr", "2a", 0, 0, 0], ["Zr", "4d", 0, 0.2013, 0.4032], ["Ni", "2a", 0, 0, 0.6028], ["Ir", "4e", 0.5, 0.1646, 0.106], ["Ga", "4e", 0.5, 0.1267, 0.7269], ["Al", "2b", 0.5, 0, 0.3535]], "relaxed_in": "r²SCAN", "starting_structure": "a calculated one from the Open Quantum Materials Database"}, "ground_state": {"method": "r²SCAN", "program": "our DFT code", "energy_above_hull_meV_per_atom": 9, "magnetic_order": "none"}, "run_times": {"this_property": ["Our DFT code, r²SCAN single point with Bader charges (9 atoms, 600 k-points): 61 s on 4 vCPUs (AMD EPYC)."]}}